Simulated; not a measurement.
{"material": "amorphous La₄₉Si₂₃Zr₁₆Sc₁₂ oxide", "nominal_atomic_percent": {"La": 18.18, "O": 62.89, "Sc": 4.45, "Si": 8.53, "Zr": 5.94}, "how_its_cells_were_made": "The learned potential PET-MAD-S 1.6 cooled 6 melts of about 100 atoms (starting temperature 3500 to 4400 K) at 77 to 98 K/ps, with its pressure corrected to DFT's, to 45% of their starting temperature, and then to 300 K in a few ps. VASP, in r²SCAN+rVV10 without spin, then relaxed each glass's atoms and volume at 0 K. Springs kept the hot anions from pairing. So fast a quench leaves more disorder than a real glass has, and the composition may really crystallise or unmix.", "cell": "Number 6 of 6. One cell's values scatter about the glass's.", "atoms_in_the_cell": {"La": 17, "O": 61, "Sc": 5, "Si": 8, "Zr": 6}, "structure": {"method": "A learned potential's quench, last relaxed in r²SCAN+rVV10 by our DFT code.", "cubic_cell_side_angstrom": 11.2, "positions_angstrom": {"La": [[8.68, 3.56, 4.07], [8.47, 7.05, 1.38], [5.51, 9.23, 5.19], [6.82, 3.86, 0.87], [3.44, 9.4, 9.52], [0.73, 5.1, 6.13], [8.25, 3.56, 8.14], [4.33, 2.02, 9.77], [0.71, 8.2, 0.82], [10.03, 11.01, 2.44], [5.13, 4.49, 6.15], [2.95, 1.04, 6.4], [8.67, 6.97, 6.62], [8.96, 10.68, 6.04], [2.83, 10.38, 2.58], [0.66, 9.15, 7.32], [6.36, 6.33, 9.29]], "O": [[7.12, 7.46, 4.85], [2.94, 2.24, 1.97], [9.13, 4.53, 1.45], [4.14, 2.82, 4.98], [6.5, 6.17, 0.41], [0.6, 9.36, 3.24], [5.21, 10.81, 9.11], [10.6, 2.64, 7.51], [8.83, 5.77, 8.78], [7.0, 2.77, 5.84], [7.46, 0.86, 7.53], [7.21, 9.34, 6.84], [2.42, 2.18, 8.34], [0.9, 10.94, 1.2], [3.25, 6.34, 1.88], [0.24, 0.3, 6.41], [7.33, 5.41, 3.17], [9.66, 4.96, 5.58], [9.62, 9.63, 8.1], [10.03, 7.42, 10.65], [4.8, 7.97, 7.15], [0.69, 9.94, 10.02], [0.31, 1.51, 10.55], [4.87, 3.8, 2.21], [9.71, 9.45, 0.92], [4.21, 5.58, 8.12], [1.23, 4.8, 8.52], [2.18, 4.59, 3.65], [7.49, 11.02, 1.51], [10.34, 7.3, 2.79], [10.64, 2.14, 2.68], [1.02, 7.12, 4.65], [10.94, 6.85, 7.55], [4.98, 6.07, 4.24], [8.16, 11.12, 10.15], [7.48, 8.56, 9.72], [6.14, 7.75, 2.5], [8.74, 1.89, 0.59], [2.66, 10.18, 7.38], [5.15, 2.28, 7.56], [6.68, 3.95, 9.73], [2.4, 7.47, 8.24], [4.29, 7.17, 10.26], [0.99, 3.83, 1.39], [2.75, 0.32, 10.58], [3.49, 8.53, 3.96], [3.45, 4.15, 10.75], [10.41, 3.96, 10.05], [10.17, 8.69, 5.21], [1.23, 6.41, 10.7], [2.57, 0.96, 4.03], [5.18, 11.15, 2.98], [6.2, 1.54, 0.02], [6.78, 1.92, 3.03], [7.69, 10.68, 3.99], [3.05, 6.16, 6.0], [9.58, 1.67, 5.26], [3.26, 8.92, 0.8], [5.45, 0.39, 5.79], [7.01, 5.33, 7.07], [0.86, 2.72, 5.37]], "Sc": [[0.73, 2.86, 9.02], [2.78, 5.74, 9.67], [1.36, 2.63, 3.31], [9.42, 9.31, 10.09], [4.67, 7.44, 0.99]], "Si": [[1.15, 0.14, 10.83], [6.25, 1.53, 6.61], [10.94, 1.82, 6.13], [6.4, 6.62, 3.67], [6.78, 0.28, 2.92], [11.09, 8.09, 3.99], [3.62, 6.92, 7.33], [7.61, 0.8, 0.18]], "Zr": [[4.53, 2.07, 3.27], [10.42, 3.17, 0.77], [2.97, 4.29, 1.5], [10.77, 5.94, 9.4], [2.98, 6.58, 3.93], [6.98, 10.2, 8.64]]}}, "density": {"method": "The volume that VASP's r²SCAN+rVV10 gave after the learned potential's quench.", "known_error": "It was 4% from the measured density (root mean square) in 45 oxide glasses and dense films.", "g_per_cm3": 5.12}, "thermal_conductivity": {"method": "Calculated by the harmonic theory of Allen and Feldman, in r²SCAN+rVV10 without spin, by our plane-wave PAW DFT code. That relaxed the cell's atoms again at its volume, to 0.003 eV/Å, and found its force constants by perturbation theory, at 500 eV and Γ. They were interpolated to 4×4×4 wavevectors, with the long-ranged forces of the Born charges. A mode's diffusivity sums its couplings to the others by the heat flux, and we gave that sum's delta function a Gaussian's standard deviation of 1 meV, which is four spacings of the lower half of the modes. The modes have Bose–Einstein statistics, and the structure is frozen at every temperature. Anharmonicity, the long free paths of sound waves, any electrons' heat and a film's interfaces are left out.", "known_error": "It usually reads low, and it failed its check on films. For about 55 bulk oxide glasses at room temperature, it gave a median 0.8 of the measured value, and 0.65 to 1.1 for eight in ten. About a quarter of those were measured as diffusivities, which we multiplied by our own heat capacities. For 19 oxide and nitride films the median was 0.8 too, but that range was 0.5 to 1.6, and it predicted the changes between one laboratory's films no better than assuming none. In–Zn and In–Ga–Zn oxides read 0.45 to 0.75, and no oxide of Hf or Zr could be checked. Other temperatures are nearly unchecked, and the cold values can be much lower still, as Si₃N₄'s was at 100 K.", "at_300_k_w_per_m_k": 0.726, "along_x_y_and_z_at_300_k_w_per_m_k": [0.758, 0.658, 0.764], "by_temperature_w_per_m_k": {"100 K": 0.384, "150 K": 0.522, "200 K": 0.617, "250 K": 0.681, "300 K": 0.726, "400 K": 0.782, "500 K": 0.813, "600 K": 0.831}}, "dielectric_response": {"method": "Perturbation theory in r²SCAN+rVV10 by our DFT code, on a shifted 2×2×2 mesh, with the ions' part from the harmonic modes at Γ. One soft mode can dominate that part in a cell.", "known_error": "These weren't themselves checked against measurements. In 356 oxide cells both constants were a median 2% above those of a method in VASP, whose static constant erred by about 25% against measured oxides. That one was 1.6 to 1.8 times too high for five of nine films with much La or Zr, and only 0.4 to 0.6 of the four highest measured constants, those of Nb₂O₅, SrTa₂O₆, LaLuO₃ and a bismuth borate.", "electronic_dielectric_constant": 3.84, "static_dielectric_constant": 18.7, "mean_born_charges_e": {"La": 4.14, "O": -2.35, "Sc": 3.62, "Si": 3.25, "Zr": 4.76}}, "run_times": ["r²SCAN+rVV10 relaxation, perturbation theory with a field and Allen–Feldman sums in our DFT code (97 atoms): 589 s on 16 vCPUs (AMD EPYC)."]}